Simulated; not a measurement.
{"material": "amorphous Si₀.₈Hf₀.₂O₂ on InGaAs₂", "family": "amorphous insulators on silicon, germanium and other cubic channels", "design": {"channel": "InGaAs2", "host": "Si", "guest": "Hf", "share": 0.2, "nitrogen": 0}, "what": "one periodic stack of amorphous Si₀.₈Hf₀.₂O₂ and InGaAs₂(001), with two interfaces", "formula": "Ga24Hf10In24As40O112Si40", "method": "A stack is periodic, with two abrupt interfaces on InGaAs₂(001), and has no native oxide, interlayer, hydrogen or fixed charge. Both of the channel's faces end in Ga and In. The insulator has just enough extra anions to take the electrons of the faces' cut bonds. The channel is an unstrained, ordered cell of eight atoms, and not a random alloy. The insulator was melted and quenched between the faces by the learned potential PET-MAD, with every mass set to 25 u, under restraints that keep the channel whole, its back bonds free of anions, the anions apart and the film unpolarised. Then r²SCAN relaxed it for up to about eight steps at one k-point, with the channel's inner planes held, and lined up the two sides by the potentials at their atoms. The insulator's edges are medians over 6 cells of the glass alone, which PET-MAD quenched and r²SCAN relaxed. They are from PBE0 with 1/ε∞ of exact exchange, in one snapshot of PET-MAD's zero-point and 300 K vibrations. The channel's edges are HSE06's at r²SCAN's lattice, with the valence edge raised as spin–orbit coupling raises r²SCAN's. The code is our DFT code, but for the channel's lattice and spin–orbit shift and the glass's ε∞, which are VASP's.", "check_against_measurements": {"summary": "This method failed its check, against internal photoemission from one group on 12 channels and photoemission from seven groups on silicon. Between channels, a change in the insulator's conduction edge over the channel's valence edge was 0.68 eV off (root mean square), where 0.5 was allowed and predicting no change gives 0.70. A change of insulator was 0.69 eV off for electrons, against 0.64, and 0.87 for holes, against 0.92. Without silica, both were about twice as far off as predicting no change. Against internal photoemission, the conduction edges of insulators other than silica lay 0.5 eV too low on silicon, on average, and 0.5 eV too high on germanium. Barriers for holes were 0.7 eV too high on average, and Al₂O₃'s and HfO₂'s on silicon 0.9 to 2.3 eV too high. Nine of the alloy channels weren't compared, SiGe among them. The channel's gap, which the barrier for electrons subtracts, is unchecked, as are the density, the permittivity and the bonds.", "properties": {}}, "caveats": ["The potential feels no long-range field, and it sets where the ions near the interface end up, and so the interface's dipole. Melting eight pairs again in r²SCAN moved their mean barriers by up to 0.7 eV, and the standard errors leave that out.", "A stack has a gap if r²SCAN gives it over 0.3 eV at its one k-point. The others are averaged in, and the mean is unsound if they are the majority.", "By our own rule, a cell is partly crystallised if its cations' strongest Bragg peak is over half a perfect crystal's. Glassy ones have 0.15 to 0.4 of it, and some lie between.", "The hybrid's gaps of these glasses can miss those of real films by about 2 eV either way. Silica's is 9.9 eV against a measured 8.9 (Afanas'ev and Stesmans, 2000)."], "this_stack": {"electron_barrier_ev": 5.053, "hole_barrier_ev": 3.383, "r2scan_gap_at_one_k_point_ev": 1.247}, "mean_of_all_stacks": {"electron_barrier_ev": 4.551, "hole_barrier_ev": 3.884, "percent_with_a_gap": 90.0}, "partly_crystallised": false, "strongest_bragg_peak_of_the_cations": 0.169, "mean_atom_of_the_channel_faces": {"bonds_to_insulator_anions": 1.875, "bonds_to_insulator_cations": 0.062, "bonds_along_the_face": 0.0, "share_with_under_four_bonds": 0.125}, "largest_force_left_ev_angstrom": 0.097, "quench_ps": 13.8, "structure_from_learned_potential": {"lattice_angstrom": [[11.782, 0.0, 0.0], [0.0, 11.782, 0.0], [0.0, 0.0, 33.757]], "sites_fractional": [["Ga", 0.0404, 0.9885, 0.4415], ["In", 0.2185, 0.251, 0.4399], ["Ga", 0.0038, 0.5211, 0.4303], ["In", 0.2449, 0.7183, 0.4436], ["Ga", 0.4977, 0.0046, 0.4239], ["In", 0.7212, 0.2115, 0.4351], ["Ga", 0.5401, 0.5165, 0.4224], ["In", 0.7154, 0.7326, 0.4419], ["As", 0.1014, 0.3727, 0.3906], ["As", 0.3766, 0.1471, 0.3932], ["As", 0.134, 0.8618, 0.394], ["As", 0.3834, 0.6202, 0.3924], ["As", 0.6266, 0.3609, 0.3874], ["As", 0.8944, 0.1112, 0.4001], ["As", 0.617, 0.8687, 0.39], ["As", 0.8807, 0.6485, 0.3937], ["Ga", 0.9932, 0.2437, 0.3493], ["In", 0.2549, 0.0032, 0.3504], ["Ga", 0.0025, 0.7565, 0.349], ["In", 0.2469, 0.4948, 0.3491], ["Ga", 0.4972, 0.2531, 0.3466], ["In", 0.7555, 0.9989, 0.3503], ["Ga", 0.4975, 0.7491, 0.3481], ["In", 0.76, 0.5074, 0.3493], ["As", 0.1151, 0.125, 0.3054], ["As", 0.385, 0.375, 0.3054], ["As", 0.1151, 0.625, 0.3054], ["As", 0.385, 0.875, 0.3054], ["As", 0.6151, 0.125, 0.3054], ["As", 0.885, 0.375, 0.3054], ["As", 0.6151, 0.625, 0.3054], ["As", 0.885, 0.875, 0.3054], ["Ga", 0.0, 0.0, 0.2618], ["In", 0.25, 0.25, 0.2618], ["Ga", 0.0, 0.5, 0.2618], ["In", 0.25, 0.75, 0.2618], ["Ga", 0.5, 0.0, 0.2618], ["In", 0.75, 0.25, 0.2618], ["Ga", 0.5, 0.5, 0.2618], ["In", 0.75, 0.75, 0.2618], ["As", 0.1151, 0.375, 0.2181], ["As", 0.385, 0.125, 0.2181], ["As", 0.1151, 0.875, 0.2181], ["As", 0.385, 0.625, 0.2181], ["As", 0.6151, 0.375, 0.2181], ["As", 0.885, 0.125, 0.2181], ["As", 0.6151, 0.875, 0.2181], ["As", 0.885, 0.625, 0.2181], ["Ga", 0.0, 0.25, 0.1745], ["In", 0.25, 0.0, 0.1745], ["Ga", 0.0, 0.75, 0.1745], ["In", 0.25, 0.5, 0.1745], ["Ga", 0.5, 0.25, 0.1745], ["In", 0.75, 0.0, 0.1745], ["Ga", 0.5, 0.75, 0.1745], ["In", 0.75, 0.5, 0.1745], ["As", 0.1151, 0.125, 0.1309], ["As", 0.385, 0.375, 0.1309], ["As", 0.1151, 0.625, 0.1309], ["As", 0.385, 0.875, 0.1309], ["As", 0.6151, 0.125, 0.1309], ["As", 0.885, 0.375, 0.1309], ["As", 0.6151, 0.625, 0.1309], ["As", 0.885, 0.875, 0.1309], ["Ga", 0.0031, 0.9998, 0.0883], ["In", 0.2588, 0.2451, 0.0856], ["Ga", 0.9966, 0.5005, 0.0891], ["In", 0.2495, 0.7544, 0.0886], ["Ga", 0.5048, 0.0006, 0.0863], ["In", 0.7496, 0.2517, 0.0866], ["Ga", 0.4928, 0.5063, 0.0891], ["In", 0.7532, 0.746, 0.0873], ["As", 0.1192, 0.3837, 0.0471], ["As", 0.3965, 0.1211, 0.0391], ["As", 0.1203, 0.881, 0.0437], ["As", 0.3895, 0.6385, 0.0455], ["As", 0.6101, 0.3837, 0.0487], ["As", 0.8968, 0.1281, 0.0424], ["As", 0.6209, 0.8733, 0.0432], ["As", 0.8777, 0.6112, 0.0435], ["Ga", 0.0465, 0.23, 0.0061], ["In", 0.259, 0.9976, 0.9962], ["Ga", 0.9946, 0.7488, 0.0095], ["In", 0.2209, 0.5441, 0.0081], ["Ga", 0.5163, 0.2604, 0.0009], ["In", 0.7813, 0.9754, 0.0047], ["Ga", 0.5288, 0.7288, 0.9988], ["In", 0.7184, 0.5073, 0.998], ["O", 0.138, 0.1016, 0.4684], ["Si", 0.9314, 0.9538, 0.7848], ["O", 0.051, 0.9245, 0.935], ["Si", 0.7636, 0.4306, 0.8434], ["O", 0.5512, 0.1303, 0.8453], ["O", 0.2594, 0.5459, 0.8373], ["O", 0.8034, 0.4576, 0.7993], ["O", 0.8721, 0.5454, 0.6716], ["O", 0.1575, 0.5797, 0.6096], ["O", 0.5632, 0.269, 0.7083], ["O", 0.3625, 0.4929, 0.7717], ["O", 0.6603, 0.4358, 0.7408], ["O", 0.5205, 0.8887, 0.6063], ["O", 0.7599, 0.3504, 0.6775], ["Si", 0.4272, 0.9933, 0.7677], ["O", 0.033, 0.677, 0.695], ["Si", 0.2221, 0.2347, 0.8502], ["Hf", 0.8046, 0.7477, 0.5435], ["O", 0.8455, 0.9162, 0.9021], ["O", 0.4703, 0.8184, 0.9612], ["O", 0.2927, 0.9878, 0.5127], ["Hf", 0.2254, 0.6737, 0.5662], ["O", 0.4988, 0.9057, 0.5107], ["O", 0.8546, 0.3685, 0.5336], ["Si", 0.8825, 0.4126, 0.6833], ["O", 0.1732, 0.6413, 0.7557], ["Si", 0.1676, 0.223, 0.9343], ["Si", 0.1946, 0.1253, 0.6528], ["O", 0.865, 0.1849, 0.6159], ["O", 0.9108, 0.8584, 0.7521], ["Si", 0.4257, 0.0738, 0.8513], ["O", 0.1399, 0.5615, 0.9054], ["O", 0.7363, 0.8023, 0.4957], ["O", 0.6387, 0.7243, 0.8143], ["O", 0.2472, 0.335, 0.8189], ["O", 0.1606, 0.1449, 0.985], ["Si", 0.3639, 0.3976, 0.9404], ["Si", 0.8554, 0.0043, 0.8637], ["Si", 0.3729, 0.8912, 0.4925], ["O", 0.8282, 0.7652, 0.6896], ["Si", 0.097, 0.0167, 0.8396], ["O", 0.5144, 0.5405, 0.8303], ["O", 0.6042, 0.081, 0.4579], ["O", 0.8418, 0.2005, 0.9396], ["Si", 0.7138, 0.2426, 0.948], ["O", 0.714, 0.7765, 0.592], ["Si", 0.1727, 0.4868, 0.498], ["O", 0.6405, 0.3866, 0.5517], ["O", 0.5515, 0.712, 0.8836], ["O", 0.2827, 0.2883, 0.948], ["O", 0.3478, 0.1851, 0.8644], ["O", 0.9176, 0.8646, 0.552], ["O", 0.7026, 0.9898, 0.6325], ["O", 0.6095, 0.2481, 0.6122], ["O", 0.9046, 0.4735, 0.4673], ["O", 0.2576, 0.5569, 0.526], ["O", 0.4856, 0.3146, 0.7831], ["Si", 0.4858, 0.5552, 0.6408], ["O", 0.5764, 0.4764, 0.6181], ["O", 0.2345, 0.4015, 0.6615], ["O", 0.9098, 0.0788, 0.7661], ["O", 0.2321, 0.3748, 0.4812], ["O", 0.8454, 0.9343, 0.8226], ["Si", 0.6563, 0.8972, 0.601], ["O", 0.7649, 0.1061, 0.864], ["O", 0.3173, 0.5093, 0.9617], ["O", 0.3543, 0.4487, 0.8936], ["O", 0.6331, 0.2242, 0.91], ["Si", 0.2409, 0.5299, 0.6437], ["Si", 0.1704, 0.961, 0.9146], ["O", 0.3622, 0.5386, 0.6206], ["O", 0.1344, 0.5751, 0.46], ["O", 0.5081, 0.8872, 0.7793], ["Si", 0.2344, 0.3277, 0.7029], ["Si", 0.5904, 0.778, 0.7731], ["O", 0.383, 0.8533, 0.6663], ["O", 0.874, 0.6135, 0.7464], ["O", 0.2423, 0.614, 0.6816], ["Hf", 0.9106, 0.3587, 0.9252], ["O", 0.4868, 0.1079, 0.7514], ["Si", 0.6589, 0.1946, 0.8638], ["Si", 0.5647, 0.3641, 0.5908], ["O", 0.9735, 0.3425, 0.6569], ["O", 0.9725, 0.7229, 0.9168], ["O", 0.8692, 0.3916, 0.8714], ["Si", 0.1849, 0.0722, 0.5144], ["Si", 0.0355, 0.884, 0.5293], ["Hf", 0.3573, 0.2014, 0.5718], ["O", 0.9524, 0.5131, 0.9446], ["O", 0.0872, 0.0095, 0.5398], ["O", 0.0601, 0.9461, 0.8012], ["O", 0.6923, 0.8239, 0.7469], ["O", 0.1578, 0.1326, 0.8279], ["O", 0.2701, 0.9084, 0.9417], ["Si", 0.1609, 0.6856, 0.7111], ["O", 0.3826, 0.9178, 0.4454], ["Si", 0.8009, 0.8618, 0.7224], ["Si", 0.9009, 0.6516, 0.7006], ["O", 0.7073, 0.5468, 0.8619], ["Si", 0.937, 0.8508, 0.93], ["O", 0.1155, 0.7806, 0.5446], ["O", 0.8885, 0.8419, 0.9764], ["Hf", 0.594, 0.041, 0.5169], ["Si", 0.0417, 0.612, 0.9337], ["Si", 0.9199, 0.4782, 0.5149], ["Si", 0.4693, 0.2409, 0.742], ["Si", 0.7297, 0.3145, 0.5252], ["O", 0.8711, 0.5958, 0.5339], ["Hf", 0.5112, 0.5162, 0.7415], ["O", 0.4837, 0.3542, 0.9587], ["O", 0.5273, 0.6766, 0.7501], ["O", 0.1512, 0.2826, 0.8883], ["O", 0.1664, 0.3947, 0.7363], ["O", 0.6167, 0.597, 0.4564], ["Si", 0.2847, 0.9077, 0.6938], ["Si", 0.9014, 0.4922, 0.7679], ["Si", 0.6031, 0.6332, 0.8485], ["O", 0.2282, 0.187, 0.5348], ["Si", 0.9617, 0.2057, 0.6485], ["O", 0.3377, 0.9602, 0.734], ["Si", 0.8421, 0.1117, 0.7255], ["O", 0.0955, 0.6572, 0.9772], ["O", 0.6944, 0.3182, 0.4799], ["O", 0.7828, 0.9937, 0.7105], ["O", 0.6855, 0.978, 0.5615], ["O", 0.7224, 0.1791, 0.539], ["Si", 0.267, 0.5659, 0.8844], ["O", 0.6803, 0.3175, 0.8429], ["O", 0.5123, 0.6894, 0.6382], ["O", 0.0561, 0.466, 0.5234], ["O", 0.6379, 0.6428, 0.9785], ["O", 0.0171, 0.8862, 0.4812], ["O", 0.4837, 0.1224, 0.5471], ["O", 0.9275, 0.1504, 0.691], ["O", 0.4327, 0.967, 0.8814], ["O", 0.1824, 0.2058, 0.6913], ["O", 0.911, 0.4035, 0.7307], ["O", 0.3375, 0.7672, 0.5943], ["O", 0.3566, 0.29, 0.7212], ["Hf", 0.1788, 0.4958, 0.7827], ["O", 0.3182, 0.6871, 0.8967], ["O", 0.171, 0.9303, 0.8679], ["O", 0.0497, 0.2869, 0.9525], ["Hf", 0.4295, 0.8101, 0.9062], ["O", 0.9839, 0.0538, 0.8651], ["O", 0.7526, 0.381, 0.954], ["Hf", 0.4034, 0.4176, 0.8216], ["O", 0.7555, 0.2125, 0.7379], ["O", 0.2983, 0.1526, 0.6229], ["Si", 0.4345, 0.7983, 0.6261], ["O", 0.4322, 0.3457, 0.5789], ["O", 0.3717, 0.03, 0.8098], ["O", 0.0155, 0.4926, 0.7939], ["O", 0.1958, 0.816, 0.7091], ["Hf", 0.7209, 0.1299, 0.599], ["O", 0.6518, 0.1859, 0.9859], ["O", 0.2122, 0.9981, 0.6687], ["O", 0.4776, 0.5157, 0.6863], ["O", 0.1818, 0.0961, 0.9158], ["O", 0.074, 0.1454, 0.6307], ["Si", 0.6881, 0.319, 0.717], ["O", 0.3131, 0.7683, 0.4971]]}, "structure_after_r2scan": {"lattice_angstrom": [[11.782, 0.0, 0.0], [0.0, 11.782, 0.0], [0.0, 0.0, 33.757]], "sites_fractional": [["Ga", 0.0356, 0.988, 0.4404], ["In", 0.2197, 0.2479, 0.44], ["Ga", 0.0017, 0.5165, 0.4297], ["In", 0.2391, 0.717, 0.4433], ["Ga", 0.4966, 0.001, 0.4246], ["In", 0.7154, 0.2106, 0.4364], ["Ga", 0.5336, 0.5107, 0.4212], ["In", 0.717, 0.7255, 0.442], ["As", 0.0999, 0.3683, 0.3905], ["As", 0.3767, 0.1449, 0.3933], ["As", 0.1302, 0.8604, 0.3936], ["As", 0.3803, 0.6205, 0.3923], ["As", 0.624, 0.3571, 0.3869], ["As", 0.8903, 0.1122, 0.4006], ["As", 0.6164, 0.8649, 0.3908], ["As", 0.8816, 0.6464, 0.3933], ["Ga", 0.9904, 0.2411, 0.3494], ["In", 0.2538, 0.0015, 0.351], ["Ga", 0.0016, 0.7551, 0.3485], ["In", 0.2453, 0.4929, 0.3496], ["Ga", 0.4954, 0.2501, 0.3462], ["In", 0.7536, 0.9971, 0.3511], ["Ga", 0.4964, 0.7476, 0.3483], ["In", 0.7582, 0.5052, 0.35], ["As", 0.1151, 0.125, 0.3054], ["As", 0.385, 0.375, 0.3054], ["As", 0.1151, 0.625, 0.3054], ["As", 0.385, 0.875, 0.3054], ["As", 0.6151, 0.125, 0.3054], ["As", 0.885, 0.375, 0.3054], ["As", 0.6151, 0.625, 0.3054], ["As", 0.885, 0.875, 0.3054], ["Ga", 0.0, 0.0, 0.2618], ["In", 0.25, 0.25, 0.2618], ["Ga", 0.0, 0.5, 0.2618], ["In", 0.25, 0.75, 0.2618], ["Ga", 0.5, 0.0, 0.2618], ["In", 0.75, 0.25, 0.2618], ["Ga", 0.5, 0.5, 0.2618], ["In", 0.75, 0.75, 0.2618], ["As", 0.1151, 0.375, 0.2181], ["As", 0.385, 0.125, 0.2181], ["As", 0.1151, 0.875, 0.2181], ["As", 0.385, 0.625, 0.2181], ["As", 0.6151, 0.375, 0.2181], ["As", 0.885, 0.125, 0.2181], ["As", 0.6151, 0.875, 0.2181], ["As", 0.885, 0.625, 0.2181], ["Ga", 0.0, 0.25, 0.1745], ["In", 0.25, 0.0, 0.1745], ["Ga", 0.0, 0.75, 0.1745], ["In", 0.25, 0.5, 0.1745], ["Ga", 0.5, 0.25, 0.1745], ["In", 0.75, 0.0, 0.1745], ["Ga", 0.5, 0.75, 0.1745], ["In", 0.75, 0.5, 0.1745], ["As", 0.1151, 0.125, 0.1309], ["As", 0.385, 0.375, 0.1309], ["As", 0.1151, 0.625, 0.1309], ["As", 0.385, 0.875, 0.1309], ["As", 0.6151, 0.125, 0.1309], ["As", 0.885, 0.375, 0.1309], ["As", 0.6151, 0.625, 0.1309], ["As", 0.885, 0.875, 0.1309], ["Ga", 0.0023, 0.9993, 0.0879], ["In", 0.2576, 0.2457, 0.0854], ["Ga", 0.9963, 0.5005, 0.0889], ["In", 0.2494, 0.7543, 0.0882], ["Ga", 0.5029, 0.0014, 0.0859], ["In", 0.7485, 0.2522, 0.0863], ["Ga", 0.4932, 0.5055, 0.0885], ["In", 0.7515, 0.7475, 0.0871], ["As", 0.1174, 0.3834, 0.0465], ["As", 0.3931, 0.1207, 0.0381], ["As", 0.117, 0.8787, 0.043], ["As", 0.3886, 0.6367, 0.0447], ["As", 0.6097, 0.3833, 0.0471], ["As", 0.8932, 0.1262, 0.0422], ["As", 0.6164, 0.8723, 0.0424], ["As", 0.874, 0.6092, 0.0435], ["Ga", 0.0422, 0.2287, 0.0064], ["In", 0.2547, 0.9946, 0.9951], ["Ga", 0.9892, 0.7475, 0.0092], ["In", 0.2177, 0.545, 0.0072], ["Ga", 0.5129, 0.2591, 0.9998], ["In", 0.7741, 0.9775, 0.0034], ["Ga", 0.529, 0.7254, 0.9974], ["In", 0.7204, 0.506, 0.9957], ["O", 0.132, 0.1005, 0.4667], ["Si", 0.9254, 0.9444, 0.7846], ["O", 0.0435, 0.9206, 0.9345], ["Si", 0.753, 0.4237, 0.8432], ["O", 0.5429, 0.122, 0.8447], ["O", 0.2473, 0.5439, 0.8375], ["O", 0.7929, 0.4522, 0.7992], ["O", 0.8492, 0.5366, 0.6711], ["O", 0.151, 0.5809, 0.6077], ["O", 0.5524, 0.2511, 0.7097], ["O", 0.349, 0.4874, 0.7726], ["O", 0.6433, 0.4233, 0.7426], ["O", 0.5133, 0.8849, 0.6092], ["O", 0.7447, 0.3387, 0.6793], ["Si", 0.41, 0.981, 0.7682], ["O", 0.0201, 0.6528, 0.6943], ["Si", 0.2113, 0.2283, 0.85], ["Hf", 0.8028, 0.735, 0.5454], ["O", 0.8377, 0.9111, 0.9018], ["O", 0.4666, 0.8125, 0.9601], ["O", 0.2827, 0.9855, 0.5105], ["Hf", 0.2214, 0.6746, 0.5651], ["O", 0.4918, 0.9083, 0.5096], ["O", 0.8521, 0.3587, 0.5312], ["Si", 0.8657, 0.4047, 0.684], ["O", 0.167, 0.6489, 0.7543], ["Si", 0.1611, 0.2159, 0.9349], ["Si", 0.1872, 0.1297, 0.6546], ["O", 0.857, 0.1806, 0.6152], ["O", 0.9048, 0.8497, 0.7516], ["Si", 0.4169, 0.0676, 0.8518], ["O", 0.1281, 0.5529, 0.9056], ["O", 0.7349, 0.7832, 0.4973], ["O", 0.6278, 0.7175, 0.8141], ["O", 0.2314, 0.3314, 0.8194], ["O", 0.1543, 0.1413, 0.9845], ["Si", 0.3564, 0.3932, 0.9397], ["Si", 0.848, 0.997, 0.863], ["Si", 0.3667, 0.8906, 0.4914], ["O", 0.8228, 0.7606, 0.6881], ["Si", 0.09, 0.0086, 0.8392], ["O", 0.5054, 0.5305, 0.8274], ["O", 0.599, 0.0803, 0.4587], ["O", 0.8365, 0.1944, 0.938], ["Si", 0.709, 0.2377, 0.9469], ["O", 0.7076, 0.7749, 0.592], ["Si", 0.1731, 0.4828, 0.4965], ["O", 0.6413, 0.3875, 0.5538], ["O", 0.535, 0.7017, 0.8822], ["O", 0.2759, 0.284, 0.9474], ["O", 0.3398, 0.1818, 0.8628], ["O", 0.911, 0.8584, 0.5499], ["O", 0.6979, 0.9863, 0.6331], ["O", 0.5972, 0.2448, 0.6119], ["O", 0.8992, 0.4701, 0.4658], ["O", 0.2521, 0.5562, 0.5253], ["O", 0.4664, 0.3032, 0.7833], ["Si", 0.4774, 0.5508, 0.6427], ["O", 0.5691, 0.4736, 0.6196], ["O", 0.218, 0.4035, 0.6603], ["O", 0.9046, 0.0697, 0.766], ["O", 0.2425, 0.3775, 0.4785], ["O", 0.8391, 0.9251, 0.8222], ["Si", 0.6484, 0.8941, 0.6021], ["O", 0.7572, 0.0986, 0.8623], ["O", 0.3108, 0.5059, 0.9604], ["O", 0.3437, 0.4436, 0.8926], ["O", 0.627, 0.2166, 0.9093], ["Si", 0.2314, 0.5312, 0.6428], ["Si", 0.1642, 0.9542, 0.9146], ["O", 0.3552, 0.5344, 0.6213], ["O", 0.1323, 0.5711, 0.4588], ["O", 0.5073, 0.8875, 0.7778], ["Si", 0.2222, 0.3342, 0.7025], ["Si", 0.5816, 0.7721, 0.7728], ["O", 0.3695, 0.8448, 0.6677], ["O", 0.8551, 0.6083, 0.7455], ["O", 0.2339, 0.6158, 0.6805], ["Hf", 0.9059, 0.3527, 0.924], ["O", 0.4469, 0.0995, 0.7477], ["Si", 0.6511, 0.1868, 0.863], ["Si", 0.5582, 0.3638, 0.5912], ["O", 0.9585, 0.3367, 0.6575], ["O", 0.9645, 0.7184, 0.9162], ["O", 0.8598, 0.3858, 0.8709], ["Si", 0.1766, 0.0711, 0.5132], ["Si", 0.0288, 0.8815, 0.5276], ["Hf", 0.3442, 0.2096, 0.5717], ["O", 0.9404, 0.5088, 0.9447], ["O", 0.0773, 0.0089, 0.5378], ["O", 0.0542, 0.937, 0.8008], ["O", 0.6865, 0.8073, 0.7459], ["O", 0.1504, 0.1247, 0.8272], ["O", 0.2627, 0.8983, 0.9416], ["Si", 0.1462, 0.6836, 0.7089], ["O", 0.3778, 0.9156, 0.444], ["Si", 0.7938, 0.8528, 0.7225], ["Si", 0.8857, 0.6419, 0.6997], ["O", 0.6943, 0.5389, 0.8616], ["Si", 0.9295, 0.8464, 0.9298], ["O", 0.1122, 0.7809, 0.5426], ["O", 0.8829, 0.8387, 0.9763], ["Hf", 0.5817, 0.0459, 0.5185], ["Si", 0.0311, 0.6069, 0.9339], ["Si", 0.9188, 0.4689, 0.5135], ["Si", 0.4498, 0.2348, 0.7412], ["Si", 0.7231, 0.3119, 0.5259], ["O", 0.8754, 0.5856, 0.5343], ["Hf", 0.4983, 0.5111, 0.7436], ["O", 0.4775, 0.3511, 0.9573], ["O", 0.5132, 0.6725, 0.7506], ["O", 0.1403, 0.2725, 0.8886], ["O", 0.1557, 0.4032, 0.7357], ["O", 0.6182, 0.5893, 0.4529], ["Si", 0.2702, 0.9002, 0.6946], ["Si", 0.8889, 0.4896, 0.7678], ["Si", 0.5904, 0.6244, 0.8475], ["O", 0.2196, 0.1876, 0.5327], ["Si", 0.9504, 0.1998, 0.6494], ["O", 0.3174, 0.9273, 0.7387], ["Si", 0.8319, 0.1032, 0.7267], ["O", 0.087, 0.6531, 0.9767], ["O", 0.6806, 0.3161, 0.481], ["O", 0.7716, 0.9852, 0.7121], ["O", 0.6699, 0.9778, 0.5627], ["O", 0.7119, 0.1769, 0.5399], ["Si", 0.2554, 0.5611, 0.8849], ["O", 0.6714, 0.3095, 0.8418], ["O", 0.5046, 0.6848, 0.6399], ["O", 0.0557, 0.45, 0.5194], ["O", 0.6395, 0.6423, 0.9767], ["O", 0.0125, 0.8832, 0.4793], ["O", 0.4647, 0.1233, 0.5467], ["O", 0.9129, 0.1425, 0.691], ["O", 0.4235, 0.9639, 0.883], ["O", 0.1702, 0.2111, 0.6926], ["O", 0.8989, 0.3994, 0.731], ["O", 0.3331, 0.7639, 0.5944], ["O", 0.3482, 0.3004, 0.7185], ["Hf", 0.1679, 0.504, 0.7822], ["O", 0.3046, 0.6825, 0.8974], ["O", 0.1641, 0.9238, 0.8678], ["O", 0.0438, 0.2836, 0.9528], ["Hf", 0.4183, 0.8042, 0.9061], ["O", 0.9765, 0.0466, 0.8641], ["O", 0.7478, 0.3752, 0.9526], ["Hf", 0.3881, 0.4093, 0.8222], ["O", 0.7457, 0.2032, 0.7401], ["O", 0.2851, 0.1639, 0.6229], ["Si", 0.4264, 0.7934, 0.628], ["O", 0.4276, 0.3501, 0.5761], ["O", 0.3621, 0.017, 0.8114], ["O", 0.0044, 0.498, 0.7926], ["O", 0.1643, 0.8165, 0.7009], ["Hf", 0.7109, 0.1272, 0.6003], ["O", 0.6472, 0.1823, 0.985], ["O", 0.2185, 0.0067, 0.6712], ["O", 0.4683, 0.5103, 0.688], ["O", 0.1808, 0.0889, 0.9165], ["O", 0.0645, 0.1393, 0.6329], ["Si", 0.6739, 0.3069, 0.7193], ["O", 0.3098, 0.7664, 0.4962]]}, "definitions": "The barrier for holes is the channel's valence edge less the insulator's, and that for electrons is the insulator's conduction edge less the channel's. By our own rule, the glass's valence edge passes over one filled level for every 20 anions, which in oxides usually puts it 0.2 to 0.7 eV under the highest, and with nitrogen can put it further. Its conduction edge passes over up to as many empty levels that are spread over fewer than ten atoms.", "run_times": ["r²SCAN and HSE06 on the channel's crystal in our DFT code (8 atoms): 279 s on 16 vCPUs (AMD EPYC).", "melt, quench and vibrations of the glass with PET-MAD, 6 runs (105 atoms): 878 to 936 s each on 4 vCPUs (Intel Xeon).", "r²SCAN relaxation of the glass in our DFT code, 6 runs (105 atoms): 92 to 231 s each on 16 vCPUs (AMD EPYC, Intel Xeon).", "levels of the glass in our DFT code, once with HSE06 and twice with dielectric-dependent PBE0, 6 runs (105 atoms): 227 to 608 s each on 16 vCPUs (AMD EPYC, Intel Xeon).", "melt and quench of the insulator on the channel with PET-MAD, 10 runs (250 atoms): 634 to 1,808 s each on 16 vCPUs (AMD EPYC, Intel Xeon).", "r²SCAN relaxation of the stack in our DFT code, 10 runs (250 atoms): 285 to 564 s each on 16 vCPUs (AMD EPYC, Intel Xeon)."]}